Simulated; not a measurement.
{"formula": "C12H8N2O7S", "space_group": "Cc", "property": "band gap", "method": {"name": "HSE06, without phonons or spin–orbit coupling, but for the values that name the coupling", "program": "dft", "known_error": ""}, "notes": ["Coordinates of k are in the reciprocal axes of the conventional cell."], "structure": {"cell": {"a": 7.862, "b": 8.682, "c": 18.387, "beta": 94.72}, "sites": [["C", "4a", 0, 0.0315, 0], ["C", "4a", 0.0098, 0.4356, 0.3205], ["C", "4a", 0.1027, 0.3163, 0.0534], ["C", "4a", 0.119, 0.2437, 0.2445], ["C", "4a", 0.1332, 0.0374, 0.0542], ["C", "4a", 0.1482, 0.3697, 0.2902], ["C", "4a", 0.1829, 0.1823, 0.0799], ["C", "4a", 0.3194, 0.2493, 0.7556], ["C", "4a", 0.3487, 0.1271, 0.8036], ["C", "4a", 0.4159, 0.3374, 0.4726], ["C", "4a", 0.4574, 0.3151, 0.7254], ["C", "4a", 0.4686, 0.1946, 0.4997], ["H", "4a", 0.0265, 0.4671, 0.8572], ["H", "4a", 0.1443, 0.4274, 0.0747], ["H", "4a", 0.1941, 0.0668, 0.5753], ["H", "4a", 0.1919, 0.2937, 0.7434], ["H", "4a", 0.2767, 0.4118, 0.3033], ["H", "4a", 0.3119, 0.3474, 0.4307], ["H", "4a", 0.4062, 0.0913, 0.4782], ["H", "4a", 0.4415, 0.4145, 0.6902], ["O", "4a", 0.0225, 0.2337, 0.4948], ["O", "4a", 0.0642, 0.1274, 0.8249], ["O", "4a", 0.2251, 0.0492, 0.3771], ["O", "4a", 0.2571, 0.1594, 0.2224], ["O", "4a", 0.3254, 0.3767, 0.924], ["O", "4a", 0.4035, 0.3564, 0.1528], ["O", "4a", 0.469, 0.0769, 0.1462], ["N", "4a", 0.2032, 0.0644, 0.8376], ["N", "4a", 0.446, 0.3806, 0.9706], ["S", "4a", 0.3486, 0.1993, 0.1496]], "relaxed_in": "r²SCAN+rVV10", "starting_structure": "a measured one from the Crystallography Open Database"}, "values": {"band_gap_eV": 3.75, "gap_type": "indirect", "valence_top_at": "Γ", "conduction_bottom_at": "zone-boundary point k = (0, 1, 0)", "least_direct_gap_eV": 3.84, "least_direct_gap_at": "zone-boundary point k = (0.5, 0.5, 0)", "band_gap_with_spin_orbit_eV": 3.75}, "ground_state": {"method": "r²SCAN+rVV10", "program": "dft", "energy_above_hull_meV_per_atom": 466, "band_gap_eV": 2.89, "magnetic_order": "none"}, "notes_on_the_results": {"notes": ["Spin–orbit coupling doesn't change the gap in r²SCAN on this structure, and so is taken not to change HSE06's."]}, "run_times": {"this_property": ["HSE06 single point with band energies (60 atoms, 16 k-points, bands at 3 k-points): 64 s on 32 vCPUs (Intel Xeon).", "r²SCAN single point, 2 runs (60 atoms): 5 s (16 k-points) and 64 s (72 k-points) on 16 vCPUs.", "r²SCAN single point with band energies, 3 runs (60 atoms, 16 k-points): from 18 s (bands at 10 k-points) to 44 s (bands at 40 k-points) on 16 vCPUs (Intel Xeon), summing to 98 s.", "r²SCAN+SOC single point with band energies (60 atoms, 16 k-points, with a search for the band edges over many further k-points): 3.5 min on 16 vCPUs (Intel Xeon).", "Together these used 2.2 vCPU-hours.", "Of these, the runs added for a study of the band edges with spin–orbit coupling (methods run: r²SCAN, r²SCAN+SOC) used 1.7 vCPU-hours.", "A calculation may also rest on runs that weren't added for it."]}}